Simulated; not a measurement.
{"formula": "Y3Fe2Ni7", "space_group": "R-3m", "property": "plasma frequency and Fermi velocity", "method": {"name": "r²SCAN", "program": "The DFT code and BoltzTraP2 26.3.1", "known_error": "In our tests on 28 metals, its plasma frequencies missed the measured ones by 13% in the median and were mostly too high, most of all in the magnets Fe and FeSn, at 1.7 and 2.6 times the measured."}, "notes": ["BoltzTraP2 interpolated the bands from 1456 irreducible k-points. The sums over the Fermi surface are at 300 K, without spin–orbit coupling. The plasma frequency is Drude's, unscreened. All electrons are taken to have one mean free path λ, which isn't calculated. Correlations that make electrons heavier are left out.", "These are the figures of the magnetic order that is given, and can change much with that order.", "The remaining notes are on the crystal's structure and ground state.", "r²SCAN puts the magnetic metals Cr, Fe and Co too low in energy beside many of their compounds, so one that has been made can seem unstable, most of all where that element is among its competing phases.", "r²SCAN can give a metal moments that are too large, or that the real one lacks, and can choose the wrong order."], "caution": "The crystal's structure or ground state is in some doubt; see the notes after the results.", "structure": {"cell": {"a": 5.013, "c": 24.062}, "sites": [["Y", "3a", 0, 0, 0], ["Y", "6c", 0, 0, 0.1391], ["Fe", "6c", 0, 0, 0.3321], ["Ni", "3b", 0, 0, 0.5], ["Ni", "18h", 0.1651, 0.8349, 0.4139]], "relaxed_in": "r²SCAN", "starting_structure": "a calculated one from the Alexandria database"}, "values": {"plasma_frequency_eV": 2.06, "rms_fermi_velocity_1e5_m_per_s": 1.91, "resistivity_times_mean_free_path_1e-16_ohm_m2": 24.0, "lowest_plasma_frequency_eV": 1.7, "highest_plasma_frequency_eV": 2.22, "resistivity_times_mean_free_path_along_best_axis_1e-16_ohm_m2": 20.6, "resistivity_times_mean_free_path_along_worst_axis_1e-16_ohm_m2": 35.8}, "ground_state": {"method": "r²SCAN", "program": "dft", "energy_above_hull_meV_per_atom": 6, "magnetic_order": "antiferromagnetic", "kind_of_order_is_decided_in_this_method": false}, "notes_on_the_results": {"notes": ["The plasma frequency is 2.22 eV in the ab plane and 1.70 along c, with a root mean square of 2.06. On their own k-mesh, these sums have 0.65 states per eV and atom at the Fermi level.", "The resistivity times λ is 20.6 × 10⁻¹⁶ Ω m² in the ab plane and 35.8 along c, with a harmonic mean of 24.0.", "The remaining notes are on the crystal's structure and ground state.", "The magnetic order is undecided, since the lowest states are too close to rank with confidence."]}, "run_times": {"this_property": ["r²SCAN single point with band energies, 21 runs (24 atoms, 256 k-points, spin-polarised): from 53 s (bands at 72 k-points) to 2.1 min (bands at 160 k-points) on 16 vCPUs (AMD EPYC), summing to 35 min.", "BoltzTraP2, band interpolation and Boltzmann transport, 5 runs (24 atoms, 28 bands): from 8 s (484 irreducible k-points) to 36 s (1,456 irreducible k-points) on 4 vCPUs (AMD EPYC), summing to 72 s.", "Together these used 9.3 vCPU-hours."]}}